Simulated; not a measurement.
{"material": "ZnO/Mg₀.₀₆₂₅Cd₀.₁₂₅Zn₀.₈₁₂₅O on ZnO(0001)", "family": "junctions of wurtzite nitrides and oxides", "design": {"substrate": "ZnO", "face": "0001", "first": "ZnO", "second": "Mg0.0625Cd0.125Zn0.8125O"}, "junction": "ZnO/Mg₀.₀₆₂₅Cd₀.₁₂₅Zn₀.₈₁₂₅O on ZnO(0001)", "substrate": "ZnO", "face": "0001", "method": "VASP. Each layer is strained to the substrate's lattice and relaxed in r²SCAN+rVV10. Its band edges are HSE06's, plus the shift that spin–orbit coupling gives the valence edge in r²SCAN. A superlattice of the two, relaxed in r²SCAN, lines them up. An alloy's conduction edge is the centre of its lowest unfolded valley.", "check_against_measurements": {"summary": "Against ten measured wurtzite junctions, all with GaN or ZnO as one side, changes in the barrier for holes were worse than predicting none. That comes from ScAlN on GaN, which missed a second-hand value (Jin et al., 2020, as quoted by Lonergan et al., 2026) by 0.79 eV. Our DFT code gives the same barrier within 0.01, and the cause is unchecked. Scandium was left out of these rules after that was seen. The other nine missed by 0.07 on average, where their measured barriers average only 0.11 and none is over 0.25, so they miss the bar too. Of four barriers for electrons, two came out at about half the measured value, and one at over twice it. Larger barriers are unchecked, and the gaps weren't scored.", "properties": {"barrier for electrons": {"bar": "missed, with only four measured junctions against the six needed, which were 0.18 eV off on barriers that average 0.33", "least_change_taken_as_resolved": "0.35 eV"}, "barrier for holes": {"bar": "missed, with an error in a change of 0.25 eV, or 0.09 without one junction with scandium, where predicting no change has 0.17 and the bar is half of that", "least_change_taken_as_resolved": "0.35 eV"}}, "failed": {"barrier for holes, counting one junction with scandium, which was then left out of the family": "an error in a change of 0.25 eV, against a bar of 0.09 and 0.17 for predicting no change"}}, "limits": "The atoms are at rest and the interfaces abrupt. Each layer is taken as coherent and uniform, whether or not it could be grown so. This method's gaps are mostly too small, by up to about 0.3 eV in cubic III–V compounds, 0.5 in cubic II–VI ones and 0.9 in ZnO, so it can close a narrow gap that is really open. On this polar face the layers' polarisation gives them fields. The barriers are the steps at the interfaces, without those. An alloy's small cell can split its top valence bands without any strain, which lifts its valence edge. The small cell also mixes the valleys, so the conduction edge can lie 0.3 eV above the cell's lowest level, and is then uncertain by about 0.1. The line-up is the mean over two cuts of the alloy's cell, of which the first is shown.", "definition": "A barrier is the step in energy that a carrier meets in passing from the first layer into the second, as the mean of the superlattice's two interfaces. For electrons it is the second layer's conduction edge less the first's, and for holes the first layer's valence edge less the second's.", "barriers_eV": {"HSE06": {"electrons": -0.21, "holes": -0.046}, "HSE06 with spin–orbit coupling": {"electrons": -0.21, "holes": -0.042}}, "alignment_as_calculated": "of type I, with both carriers in the second layer, though its smaller barrier is near enough to zero for the method's error to change the type", "fields_along_0001_in_the_superlattices_layers_MV_per_cm": [2.6, -1.7], "first_layer": {"material": "ZnO", "cell": "four atoms", "unstrained_a_by_Vegards_law_A": 3.228, "mean_strain_in_plane_percent": 0.0, "strain_along_growth_axis_percent": -0.02, "mean_tensile_stress_in_plane_GPa": -0.1, "mean_bond_lengths_A": {"Zn–O": 1.97}, "band_gap_eV": {"HSE06": 2.491, "HSE06 with spin–orbit coupling": 2.472}, "HSE06_valleys_above_conduction_edge_eV": {"Γ": [-0.0], "U": [4.82, 4.82, 4.82], "M": [5.35, 5.35, 5.35], "K": [6.86]}, "r2SCAN_splitting_of_top_two_valence_bands_eV": 0.036, "structure_before_relaxing": {"cell_A": [[3.228, 0.0, 0.0], [-1.614, 2.796, 0.0], [0.0, 0.0, 5.214]], "symbols": ["Zn", "O", "Zn", "O"], "positions_A": [[0.0, 1.864, 1.304], [0.0, 1.864, 3.259], [1.614, 0.932, 3.91], [1.614, 0.932, 0.652]]}, "structure_after_relaxing": {"cell_A": [[3.228, 0.0, 0.0], [-1.614, 2.796, 0.0], [0.0, 0.0, 5.213]], "symbols": ["Zn", "O", "Zn", "O"], "positions_A": [[0.0, 1.864, 1.293], [-0.0, 1.864, 3.268], [1.614, 0.932, 3.899], [1.614, 0.932, 0.662]]}}, "second_layer": {"material": "Mg0.0625Cd0.125Zn0.8125O", "cell": "one special quasirandom structure of 32 atoms", "unstrained_a_by_Vegards_law_A": 3.275, "mean_strain_in_plane_percent": -1.44, "strain_along_growth_axis_percent": 1.29, "mean_tensile_stress_in_plane_GPa": -3.0, "mean_bond_lengths_A": {"Cd–O": 2.152, "Mg–O": 1.957, "Zn–O": 1.969}, "band_gap_eV": {"HSE06": 2.235, "HSE06 with spin–orbit coupling": 2.219}, "HSE06_valleys_above_conduction_edge_eV": {"Γ": [0.0], "U": [4.7, 4.69, 4.7], "M": [5.18, 5.17, 5.13], "K": [6.43]}, "r2SCAN_splitting_of_top_two_valence_bands_by_strain_and_the_cells_low_symmetry_eV": 0.028, "structure_before_relaxing": {"cell_A": [[6.456, 0.0, 0.0], [-3.228, 5.591, 0.0], [0.0, 0.0, 10.672]], "symbols": ["Cd", "O", "Zn", "O", "Zn", "O", "Zn", "O", "Zn", "O", "Cd", "O", "Zn", "O", "Zn", "O", "Zn", "O", "Zn", "O", "Zn", "O", "Zn", "O", "Zn", "O", "Zn", "O", "Mg", "O", "Zn", "O"], "positions_A": [[0.0, 1.864, 1.334], [0.0, 1.864, 3.335], [1.614, 0.932, 4.002], [1.614, 0.932, 0.667], [0.0, 1.864, 6.67], [0.0, 1.864, 8.671], [1.614, 0.932, 9.338], [1.614, 0.932, 6.003], [-1.614, 4.659, 1.334], [-1.614, 4.659, 3.335], [0.0, 3.727, 4.002], [0.0, 3.727, 0.667], [-1.614, 4.659, 6.67], [-1.614, 4.659, 8.671], [0.0, 3.727, 9.338], [0.0, 3.727, 6.003], [3.228, 1.864, 1.334], [3.228, 1.864, 3.335], [4.842, 0.932, 4.002], [4.842, 0.932, 0.667], [3.228, 1.864, 6.67], [3.228, 1.864, 8.671], [4.842, 0.932, 9.338], [4.842, 0.932, 6.003], [1.614, 4.659, 1.334], [1.614, 4.659, 3.335], [3.228, 3.727, 4.002], [3.228, 3.727, 0.667], [1.614, 4.659, 6.67], [1.614, 4.659, 8.671], [3.228, 3.727, 9.338], [3.228, 3.727, 6.003]]}, "structure_after_relaxing": {"cell_A": [[6.456, 0.0, 0.0], [-3.228, 5.591, 0.0], [0.0, 0.0, 10.717]], "symbols": ["Cd", "O", "Zn", "O", "Zn", "O", "Zn", "O", "Zn", "O", "Cd", "O", "Zn", "O", "Zn", "O", "Zn", "O", "Zn", "O", "Zn", "O", "Zn", "O", "Zn", "O", "Zn", "O", "Mg", "O", "Zn", "O"], "positions_A": [[-0.0, 1.861, 1.378], [-0.005, 1.767, 3.531], [1.638, 0.918, 4.077], [1.733, 0.889, 0.557], [-0.0, 1.815, 6.736], [0.001, 1.845, 8.72], [1.641, 0.929, 9.325], [1.629, 0.902, 6.054], [-1.628, 4.672, 1.264], [-1.734, 4.746, 3.229], [-0.017, 3.818, 4.135], [-0.003, 3.853, 0.562], [-1.649, 4.638, 6.754], [-1.641, 4.647, 8.713], [0.011, 3.738, 9.312], [0.021, 3.723, 6.295], [3.222, 1.854, 1.362], [3.224, 1.864, 3.356], [4.808, 0.919, 4.079], [4.717, 0.89, 0.569], [3.242, 1.874, 6.678], [3.232, 1.878, 8.645], [4.82, 0.927, 9.341], [4.838, 0.894, 6.057], [1.619, 4.673, 1.273], [1.716, 4.741, 3.239], [3.224, 3.743, 3.99], [3.222, 3.702, 0.66], [1.664, 4.653, 6.763], [1.653, 4.653, 8.709], [3.229, 3.702, 9.408], [3.223, 3.729, 5.981]]}}, "superlattice_before_relaxing": {"cell_A": [[6.456, 0.0, 0.0], [-3.228, 5.591, 0.0], [0.0, 0.0, 31.714]], "symbols": ["Zn", "O", "Zn", "O", "Zn", "O", "Zn", "O", "Zn", "O", "Zn", "O", "Zn", "O", "Zn", "O", "Zn", "O", "Zn", "O", "Zn", "O", "Zn", "O", "Zn", "O", "Zn", "O", "Zn", "O", "Zn", "O", "Zn", "O", "Zn", "O", "Zn", "O", "Zn", "O", "Zn", "O", "Zn", "O", "Zn", "O", "Zn", "O", "Cd", "O", "Zn", "O", "Zn", "O", "Zn", "O", "Zn", "O", "Cd", "O", "Zn", "O", "Zn", "O", "Zn", "O", "Zn", "O", "Zn", "O", "Zn", "O", "Zn", "O", "Zn", "O", "Mg", "O", "Zn", "O", "Cd", "O", "Zn", "O", "Zn", "O", "Cd", "O", "Zn", "O", "Zn", "O", "Zn", "O", "Zn", "O"], "positions_A": [[0.0, 1.864, 1.293], [-0.0, 1.864, 3.268], [1.614, 0.932, 3.899], [1.614, 0.932, 0.662], [0.0, 1.864, 6.506], [-0.0, 1.864, 8.481], [1.614, 0.932, 9.112], [1.614, 0.932, 5.875], [0.0, 1.864, 11.719], [-0.0, 1.864, 13.694], [1.614, 0.932, 14.325], [1.614, 0.932, 11.088], [-1.614, 4.659, 1.293], [-1.614, 4.659, 3.268], [-0.0, 3.727, 3.899], [0.0, 3.727, 0.662], [-1.614, 4.659, 6.506], [-1.614, 4.659, 8.481], [-0.0, 3.727, 9.112], [0.0, 3.727, 5.875], [-1.614, 4.659, 11.719], [-1.614, 4.659, 13.694], [-0.0, 3.727, 14.325], [0.0, 3.727, 11.088], [3.228, 1.864, 1.293], [3.228, 1.864, 3.268], [4.842, 0.932, 3.899], [4.842, 0.932, 0.662], [3.228, 1.864, 6.506], [3.228, 1.864, 8.481], [4.842, 0.932, 9.112], [4.842, 0.932, 5.875], [3.228, 1.864, 11.719], [3.228, 1.864, 13.694], [4.842, 0.932, 14.325], [4.842, 0.932, 11.088], [1.614, 4.659, 1.293], [1.614, 4.659, 3.268], [3.228, 3.727, 3.899], [3.228, 3.727, 0.662], [1.614, 4.659, 6.506], [1.614, 4.659, 8.481], [3.228, 3.727, 9.112], [3.228, 3.727, 5.875], [1.614, 4.659, 11.719], [1.614, 4.659, 13.694], [3.228, 3.727, 14.325], [3.228, 3.727, 11.088], [-0.0, 1.861, 17.017], [-0.005, 1.767, 19.17], [1.638, 0.918, 19.716], [1.733, 0.889, 16.196], [-0.0, 1.815, 22.375], [0.001, 1.845, 24.359], [1.641, 0.929, 24.964], [1.629, 0.902, 21.693], [-1.628, 4.672, 16.903], [-1.734, 4.746, 18.868], [-0.017, 3.818, 19.774], [-0.003, 3.853, 16.201], [-1.649, 4.638, 22.393], [-1.641, 4.647, 24.352], [0.011, 3.738, 24.951], [0.021, 3.723, 21.934], [3.222, 1.854, 17.001], [3.224, 1.864, 18.995], [4.808, 0.919, 19.718], [4.717, 0.89, 16.208], [3.242, 1.874, 22.317], [3.232, 1.878, 24.284], [4.82, 0.927, 24.98], [4.838, 0.894, 21.696], [1.619, 4.673, 16.912], [1.716, 4.741, 18.878], [3.224, 3.743, 19.629], [3.222, 3.702, 16.299], [1.664, 4.653, 22.402], [1.653, 4.653, 24.348], [3.229, 3.702, 25.047], [3.223, 3.729, 21.62], [-0.0, 1.861, 27.734], [-0.005, 1.767, 29.886], [1.638, 0.918, 30.432], [1.733, 0.889, 26.912], [-1.628, 4.672, 27.62], [-1.734, 4.746, 29.585], [-0.017, 3.818, 30.491], [-0.003, 3.853, 26.918], [3.222, 1.854, 27.717], [3.224, 1.864, 29.711], [4.808, 0.919, 30.435], [4.717, 0.89, 26.924], [1.619, 4.673, 27.629], [1.716, 4.741, 29.594], [3.224, 3.743, 30.346], [3.222, 3.702, 27.015]]}, "superlattice_after_relaxing": {"cell_A": [[6.456, 0.0, 0.0], [-3.228, 5.591, 0.0], [0.0, 0.0, 31.714]], "symbols": ["Zn", "O", "Zn", "O", "Zn", "O", "Zn", "O", "Zn", "O", "Zn", "O", "Zn", "O", "Zn", "O", "Zn", "O", "Zn", "O", "Zn", "O", "Zn", "O", "Zn", "O", "Zn", "O", "Zn", "O", "Zn", "O", "Zn", "O", "Zn", "O", "Zn", "O", "Zn", "O", "Zn", "O", "Zn", "O", "Zn", "O", "Zn", "O", "Cd", "O", "Zn", "O", "Zn", "O", "Zn", "O", "Zn", "O", "Cd", "O", "Zn", "O", "Zn", "O", "Zn", "O", "Zn", "O", "Zn", "O", "Zn", "O", "Zn", "O", "Zn", "O", "Mg", "O", "Zn", "O", "Cd", "O", "Zn", "O", "Zn", "O", "Cd", "O", "Zn", "O", "Zn", "O", "Zn", "O", "Zn", "O"], "positions_A": [[0.004, 1.795, 1.303], [0.001, 1.817, 3.278], [1.622, 0.912, 3.918], [1.638, 0.895, 0.654], [-0.005, 1.837, 6.51], [-0.013, 1.842, 8.476], [1.595, 0.908, 9.116], [1.613, 0.906, 5.882], [-0.019, 1.855, 11.727], [-0.011, 1.878, 13.7], [1.623, 0.938, 14.283], [1.589, 0.92, 11.081], [-1.65, 4.643, 1.353], [-1.631, 4.635, 3.311], [0.001, 3.69, 3.888], [0.004, 3.706, 0.895], [-1.61, 4.631, 6.511], [-1.624, 4.637, 8.478], [-0.015, 3.703, 9.117], [-0.005, 3.696, 5.864], [-1.637, 4.645, 11.713], [-1.638, 4.658, 13.676], [-0.012, 3.753, 14.315], [-0.019, 3.715, 11.082], [3.234, 1.866, 1.29], [3.229, 1.848, 3.259], [4.836, 0.912, 3.918], [4.828, 0.893, 0.653], [3.223, 1.831, 6.531], [3.215, 1.838, 8.493], [4.833, 0.907, 9.115], [4.833, 0.907, 5.882], [3.21, 1.858, 11.685], [3.217, 1.885, 13.643], [4.813, 0.939, 14.285], [4.83, 0.919, 11.081], [1.659, 4.641, 1.353], [1.633, 4.635, 3.311], [3.229, 3.691, 3.957], [3.234, 3.718, 0.581], [1.599, 4.633, 6.512], [1.596, 4.637, 8.478], [3.213, 3.709, 9.104], [3.222, 3.696, 5.912], [1.599, 4.644, 11.712], [1.611, 4.66, 13.673], [3.213, 3.724, 14.33], [3.21, 3.722, 11.065], [-0.007, 1.868, 17.049], [-0.002, 1.795, 19.202], [1.646, 0.945, 19.718], [1.724, 0.903, 16.232], [0.004, 1.831, 22.364], [0.01, 1.862, 24.351], [1.65, 0.949, 24.949], [1.636, 0.92, 21.697], [-1.643, 4.688, 16.929], [-1.739, 4.769, 18.892], [-0.013, 3.851, 19.777], [-0.008, 3.87, 16.271], [-1.643, 4.657, 22.383], [-1.628, 4.668, 24.344], [0.022, 3.753, 24.927], [0.028, 3.74, 21.937], [3.22, 1.879, 16.999], [3.229, 1.887, 19.001], [4.809, 0.944, 19.727], [4.717, 0.903, 16.234], [3.247, 1.889, 22.312], [3.242, 1.896, 24.279], [4.83, 0.945, 24.964], [4.841, 0.905, 21.705], [1.624, 4.69, 16.936], [1.726, 4.766, 18.901], [3.226, 3.759, 19.642], [3.217, 3.725, 16.308], [1.665, 4.667, 22.396], [1.663, 4.672, 24.338], [3.242, 3.721, 25.024], [3.225, 3.747, 21.632], [0.015, 1.877, 27.712], [0.005, 1.783, 29.868], [1.65, 0.929, 30.394], [1.748, 0.909, 26.897], [-1.609, 4.69, 27.587], [-1.721, 4.758, 29.555], [0.005, 3.84, 30.45], [0.013, 3.867, 26.898], [3.239, 1.877, 27.685], [3.234, 1.876, 29.679], [4.816, 0.927, 30.392], [4.733, 0.909, 26.908], [1.635, 4.687, 27.591], [1.734, 4.755, 29.559], [3.236, 3.753, 30.299], [3.241, 3.723, 26.993]]}, "run_times": ["r²SCAN+rVV10 relaxation of a strained layer in VASP, 2 runs (4 to 32 atoms): 170 to 2,408 s each on 16 vCPUs (Intel Xeon).", "r²SCAN and HSE06 levels of a strained layer in VASP, 2 runs (4 to 32 atoms): 267 to 3,704 s each on 16 vCPUs (Intel Xeon).", "r²SCAN levels of a strained layer, without and with spin–orbit coupling, in VASP, 2 runs (4 to 32 atoms): 101 to 868 s each on 16 vCPUs (AMD EPYC).", "r²SCAN relaxation of the superlattice in VASP, 2 runs (96 atoms): 2,421 to 3,430 s each on 60 vCPUs (AMD EPYC)."]}